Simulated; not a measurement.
{"formula": "Sr2LaSbO6", "space_group": "Fm-3m", "property": "relaxed structure and formation energy", "method": {"name": "r²SCAN", "program": "dft", "known_error": "On oxides and halides in our tests, it missed measured formation enthalpies by 0.07 eV per atom and volumes by 1% on average. Its competing phases and elements may have used any of our builds. Put on one zero, their energies agreed within 0.13 meV per atom in nine of ten, but about one magnetic run in fifty ended in another state."}, "notes": ["A learned potential took the relaxation's first steps, and DFT finished it. No distortion of lower symmetry was looked for, except any that an order of spins or orbitals brings, so the crystal may be unstable against one.", "The values with spin–orbit coupling rest on a further run, with no atom moved. All the others leave it out.", "The hull is built from a list of measured and predicted phases of these elements, in the same method. Most of those were relaxed by a learned potential and then loosely by DFT, which in a few left the potential's cell as it was.", "The relaxed crystal is itself among the listed phases, one from the Materials Project.", "The gap in r²SCAN is typically 20 to 30% too narrow, by our tests."], "values": {"formation_energy_eV_per_atom": -2.748, "energy_above_hull_meV_per_atom": 104, "cohesive_energy_eV_per_atom": 5.46, "band_gap_eV": 4.29, "gap_is_direct": true, "least_direct_gap_eV": 4.29, "density_g_per_cm3": 5.62, "volume_Å3_per_atom": 15.72, "magnetic_order": "none", "formation_energy_with_spin_orbit_eV_per_atom": -2.744, "band_gap_with_spin_orbit_eV": 4.29, "least_direct_gap_with_spin_orbit_eV": 4.29, "dimensions_of_bonding": 3, "is_polar": false, "nearest_neighbours_Å": {"Sb–O": 1.97, "La–O": 2.31, "Sr–O": 3.03}, "neighbours": {"Sr": "12 O at 3.03 Å [SrO₁₂ cuboctahedron]", "La": "6 O at 2.31 Å [LaO₆ octahedron]", "Sb": "6 O at 1.97 Å [SbO₆ octahedron]", "O": "1 Sb at 1.97 Å, 1 La at 2.31 Å and 4 Sr at 3.03 Å"}, "shortest_distances_of_other_pairs_Å": {"Sr–La": 3.71, "Sr–Sb": 3.71}, "lowest_mixture_of_other_formulas": [{"formula": "Sr5La6Sb4O24", "space_group": "C2/c", "share_of_atoms": 0.557, "formation_energy_eV_per_atom": -2.934, "structure_is_by_analogy": true}, {"formula": "Sr6Sb2O11", "space_group": "P1", "share_of_atoms": 0.407, "formation_energy_eV_per_atom": -2.655, "structure_is_by_analogy": true}, {"formula": "La2O3", "space_group": "P-3m1", "share_of_atoms": 0.036, "formation_energy_eV_per_atom": -3.683, "structure_is_from": "the Materials Project"}], "energy_above_that_mixture_meV_per_atom": 99}, "measured": ["Measured: density 5.91 g/cm³ (cubic)."], "structure": {"cell": {"a": 8.568}, "sites": [["Sr", "8c", 0.25, 0.25, 0.25], ["La", "4a", 0, 0, 0], ["Sb", "4b", 0.5, 0.5, 0.5], ["O", "24e", 0.2699, 0, 0]], "relaxed_in": "r²SCAN", "before_relaxation": {"source": "a calculated one from the Materials Project", "space_group": "Fm-3m", "cell": {"a": 8.642}, "sites": [["Sr", "8c", 0.25, 0.25, 0.25], ["La", "4a", 0, 0, 0], ["Sb", "4b", 0.5, 0.5, 0.5], ["O", "24e", 0.2687, 0, 0]]}}, "notes_on_the_results": {"notes": ["Through its 12 O, Sr shares faces with 6 Sr, 4 La and 4 Sb, and corners with 12 Sr. Through its 6 O, La shares faces with 8 Sr, and corners with 6 Sb. Through its 6 O, Sb shares faces with 8 Sr, and corners with 6 La.", "The formation energy is relative to fcc Sr (ferromagnetic in r²SCAN, unlike the real metal; the moments lower that metal by about 8 meV per Sr atom), double hcp La, rhombohedral Sb and O₂ molecules.", "The crystal lies 104 meV per atom above another structure of this formula, one from the Materials Project in space group P2_1/c. That structure has a formation energy of −2.852 eV per atom and 15.1 Å³ per atom, and is listed with 20 atoms in its primitive cell. On its own mesh of k-points, that structure's gap is 4.5 eV in r²SCAN. The Materials Project or the COD lists a sample in that space group.", "No moments survive from a start with parallel spins.", "The band gap is direct, at Γ."]}, "run_times": {"relaxation_and_ground_state": ["The learned potential PET-MAD, first guess at the structure, which DFT may not use (10 atoms): 13 s on 4 vCPUs (AMD EPYC).", "r²SCAN single point, 3 runs (10 atoms): from 5 s (4×4×4 k-mesh, spin-polarised) to 8 s (4×4×4 k-mesh) on 4 vCPUs (Intel Xeon), summing to 19 s.", "r²SCAN relaxation (10 atoms, 4×4×4 k-mesh, 5 steps): 8 s on 4 vCPUs (Intel Xeon).", "r²SCAN single point with band energies, 2 runs (10 atoms, 4×4×4 k-mesh): 7 s (bands at 2 k-points) and 10 s (bands at 32 k-points) on 4 vCPUs (Intel Xeon).", "r²SCAN+SOC single point with band energies (10 atoms, 4×4×4 k-mesh, bands at 7 k-points): 18 s on 4 vCPUs (Intel Xeon).", "Together these used 5.0 vCPU-minutes."]}}